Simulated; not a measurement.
{"formula": "ScCo2P2", "space_group": "I4/mmm", "property": "altermagnetism and spin splitting", "method": {"name": "r²SCAN", "program": "dft", "known_error": "Its classing of a given order agreed with a second analysis for all 137 antiferromagnets in our tests, so it is as sure as the calculated order and structure."}, "notes": ["The remaining notes are on the crystal's structure and ground state.", "r²SCAN puts the magnetic metals Cr, Fe and Co too low in energy beside many of their compounds, so one that has been made can seem unstable, most of all where that element is among its competing phases.", "r²SCAN can give a metal moments that are too large, or that the real one lacks, and can choose the wrong order."], "values": {"is_altermagnet": false, "largest_spin_moment_within_a_sphere_μB": 0.75}, "structure": {"cell": {"a": 3.731, "c": 9.099}, "sites": [["Sc", "2a", 0, 0, 0], ["Co", "4d", 0, 0.5, 0.25], ["P", "4e", 0, 0, 0.3768]], "relaxed_in": "r²SCAN", "starting_structure": "a calculated one from the Open Quantum Materials Database"}, "ground_state": {"method": "r²SCAN", "program": "dft", "energy_above_hull_meV_per_atom": 9, "magnetic_order": "antiferromagnetic"}, "notes_on_the_results": {"notes": ["In the calculated order, spins are parallel out to 3.73 Å, and opposed in half of the Co–Co pairs at 4.55 Å and in half at 5.26 Å. The real crystal's pattern can be another.", "It isn't an altermagnet, since a translation takes one spin's atoms to the other's, which makes the two spins' bands the same at every k-point. None of the orders that were searched is one."]}}